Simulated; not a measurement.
{"formula": "EuGa2Se4", "space_group": "Fddd", "property": "the gap in a hybrid made for molecules, with unscreened exchange at long range", "method": {"name": "a long-range corrected hybrid, starting from the crystal as relaxed in r²SCAN+rVV10", "program": "our DFT code", "settings": {"hybrid": "LC-wPBE"}, "run_in": "LC-ωPBE", "as_run": ["Our DFT code calculated the crystal as relaxed in r²SCAN+rVV10, with no atom moved and in its magnetic order, in LC-ωPBE, which has no exact exchange at short range and 100% at long range, on PBE."], "in_general": "CAM-B3LYP (Yanai et al., 2004) and LC-ωPBE (Vydrov and Scuseria, 2006) lack a crystal's screening. Spin–orbit coupling and zero-point motion are left out. Allowing for those, in our tests CAM-B3LYP's gaps were 1 to 3 eV too wide in semiconductors and main-group oxides, and LC-ωPBE's 4 to 5, reaching 5 and 7 with partly filled d shells. CAM-B3LYP was within about 1 eV in alkali halides and alkaline-earth fluorides. Our DFT code gives the levels and the moments. Our own scripts find the band edges, taking levels between the k-mesh's points from a like hybrid of shorter range.", "caveats": ["With divalent europium a hybrid's gap can depend on the code. In HSE06, on the same structures of 18 such crystals, VASP's gap was 6 to about 75% narrower than that of our DFT code, with a median of 13%. The difference was mostly about 0.2 eV, so it matters most in narrow gaps. Our DFT code is probably nearer to HSE06's own result, since its all-electron and PAW gaps agreed within 3% in three such crystals, though no independent code has confirmed that."]}, "notes": ["Our DFT code calculated the crystal as relaxed in r²SCAN+rVV10, with no atom moved and in its magnetic order, in LC-ωPBE, which has no exact exchange at short range and 100% at long range, on PBE."], "values": {"band_gap_by_LC-ωPBE_in_eV": 6.97}, "structure": {"origin_choice": 2, "cell": {"a": 12.751, "b": 21.216, "c": 21.424}, "sites": [["Eu", "8a", 0.125, 0.125, 0.125], ["Eu", "8b", 0.125, 0.125, 0.625], ["Eu", "16g", 0.125, 0.125, 0.373], ["Ga", "32h", 0.084, 0.3045, 0.2497], ["Ga", "32h", 0.1235, 0.2608, 0.7506], ["Se", "32h", 0.0013, 0.2501, 0.3362], ["Se", "32h", 0.0014, 0.2503, 0.6643], ["Se", "32h", -0.0005, 0.3429, 0.4988], ["Se", "32h", 0.015, 0.0823, 0.7512]], "relaxed_in": "r²SCAN+rVV10", "starting_structure": "a measured one from the Crystallography Open Database"}, "notes_on_the_results": {"notes": ["Band gap (LC-ωPBE): 6.97 eV, from the top of the valence bands at Γ in the spin of the positive moments to the bottom of the conduction bands at a point near k = (0, 0.38, 0) in the other. At their nearest, the two edges' k-points lie 0.11 Å⁻¹ apart. The least direct gap within one spin is 6.99 eV, at Γ. r²SCAN+rVV10's own gap is 0.28 eV, and direct. Here k is in the reciprocal axes of the conventional cell. With divalent europium this gap depends on the code: VASP's is usually narrower than our DFT code's.", "Moments in LC-ωPBE: Eu1 6.92 (6.89 before), Eu2 6.92 (6.90 before), Eu3 6.92 (6.89 before) μB, with a net moment of 0.00 μB per formula unit."]}, "run_times": {"this_calculation": ["Our DFT code, LC-ωPBE single point (56 atoms, 4 k-points, spin-polarised): 33 min on 32 vCPUs (AMD EPYC).", "Our DFT code, double-range-separated hybrid single point with band energies (56 atoms, 4 k-points, bands at 1 k-point, spin-polarised): 44 min on 32 vCPUs (AMD EPYC).", "Together these used 41 vCPU-hours."]}}